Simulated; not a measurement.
{"formula": "Y4PtTe2Se", "space_group": "P2/m", "property": "optical response and colour of a metal", "method": {"name": "r²SCAN+rVV10", "program": "dft", "known_error": "In our tests on 21 metals, its reflectance near 633 nm missed the measured one by 4 percentage points in the median, but by 19 to 28 in copper, TiN and AuAl₂, and in an earlier test by 38 in VN."}, "notes": ["The spectrum is that of independent particles, without local fields or spin–orbit coupling. The free electrons' damping isn't calculated, but taken as 0.1 eV. The transitions between bands are smeared by 0.1 eV, and their lifetimes, which would smooth peaks and dips, are left out.", "A reflectance is a flat surface's at normal incidence, and the colour is that of its mirror reflection in daylight. They and ε are means over polarisations. The film is free-standing and has that mean ε, and the sunlight is AM1.5G. The sphere is far smaller than the wavelength, and a value for a range is a mean over photon energy. The dip is the lowest clear local minimum from 390 to 750 nm, and its place is only rough.", "The lowest plasmon is taken as the first energy at which ε₁ rises through zero with an ε₂ under 2, or under 5 if that zero is sharp. The strongest peak of energy loss can lie far higher. Over 8 eV ε₁ often grazes zero, so the plasmon can be many eV wide, and another zero could have counted. Its energy hasn't been tested against measurement."], "structure": {"cell": {"a": 7.388, "b": 4.123, "c": 7.46, "beta": 108.86}, "sites": [["Y", "2m", 0.2508, 0, 0.7769], ["Y", "2n", 0.2216, 0.5, 0.2109], ["Pt", "1a", 0, 0, 0], ["Te", "1f", 0, 0.5, 0.5], ["Te", "1g", 0.5, 0, 0.5], ["Se", "1e", 0.5, 0.5, 0]], "relaxed_in": "r²SCAN+rVV10", "starting_structure": "a calculated one from the Alexandria database"}, "values": {"unscreened_plasma_energy_of_free_electrons_eV": 2.45, "least_unscreened_plasma_energy_over_polarisations_eV": 2.03, "polarisation_of_plasmon_and_onset": "in the direction in which the crystal conducts best", "lowest_plasmon_eV": 15.17, "interband_onset_eV": null, "reflectance_percent": {"450 nm": 27, "550 nm": 27, "633 nm": 25, "650 nm": 25}, "permittivity_at_633_nm": {"ε1": 5.0, "ε2": 4.8}, "dip_in_reflectance": {"wavelength_nm": 620, "reflectance_percent": 25}, "interband_ε2": {"0.5 eV": 40, "0.75 eV": 26, "1 eV": 12, "1.25 eV": 7.4, "1.5 eV": 5.1, "2 eV": 4.8, "3 eV": 7.0, "5 eV": 9.2}, "colour_CIELAB": {"L*": 58, "a*": 0, "b*": -2, "C*": 2}, "sunlight_absorbed_by_an_opaque_piece_percent": 62, "daylight_through_a_10_nm_film_percent": 56, "width_of_hyperbolic_range_eV": 0.0, "absorption_of_a_small_sphere_in_water_um2_per_um3": {"400 to 700 nm": 12, "700 to 1350 nm": 14}, "mean_interband_ε2_from_800_to_2500_nm": 16}, "ground_state": {"method": "r²SCAN+rVV10", "program": "dft", "energy_above_hull_meV_per_atom": 27, "magnetic_order": "none"}, "notes_on_the_results": {"notes": ["The free electrons' plasma energy is 2.45 eV (2.8 at 51° from c, 2.5 along b and 2.0 at 32° from a). The plasmon is given for light polarised in the direction in which the crystal conducts best. That polarisation's ε₁ first rises through zero at 1.43 eV, but with an ε₂ of 4.3 that is too damped to count as a plasmon. With such a loss a zero counts only if its width is under a fifth of its energy, and this one's width is 0.53 eV. The lowest zero that is sharp, or has little loss, is the plasmon at 15.17 eV.", "Up to 8 eV, the mean ε₂ of the transitions between bands has a local peak of 9.5 at 4.7 eV. For light polarised in the direction in which the crystal conducts best, the ε₂ of the transitions between bands is already over 1 at 0.3 eV, the lowest energy that is looked at, so no onset is given. A clear window, in which it stays under 1 just above the plasmon, is looked for only where the plasmon lies under 5 eV.", "At 633 nm, depending on the polarisation, the reflectance runs from 21 to 27%, a contrast of 7 points by the unrounded values.", "Between 0.5 and 5 eV, a small sphere of it in water absorbs with its most prominent peak at 1.39 eV, where its cross-section for each volume is 17 μm² per μm³ and ε is −1.0 + 4.5i for the polarisation that absorbs most. By 5 eV that cross-section has risen further, to 40. The sphere's plasmon needs ε₁ near −3.5 and a small ε₂.", "From 1.15 eV to 1.81 eV, ε₁ is negative for one polarisation and positive for another, and that is the widest of several such stretches. But to count as hyperbolic it has to be larger in size than ε₂ in both, and no such range is 0.05 eV wide. Within that stretch it comes nearest at 1.35 eV, where ε is −6.6 + 9.4i along b and 3.3 + 4.8i at 17° from a."]}, "run_times": {"this_property": ["r²SCAN+rVV10 single point with independent-particle optics (8 atoms, 294 k-points, 147-point k-mesh for the optics, 141 bands, k·p interpolation between the k-points): 32 s on 16 vCPUs (AMD EPYC)."]}}